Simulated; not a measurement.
{"formula": "Sr2Ag3Zn5", "space_group": "Ibam", "property": "Bader charges", "method": {"name": "r²SCAN, with Bader's analysis of the density", "program": "our DFT code", "known_error": "In our tests on over 100 crystals, our DFT code's and VASP's mean charges of an element differed by 0.01 e in the median, and by about 0.3 e at most, in perchlorates, where our DFT code's match a calculation with all the electrons."}, "notes": ["Sites are numbered by element in the order of the structure's list, and are given only where an element's atoms differ by 0.05 e or more.", "A Bader charge is not an oxidation state: in a salt it's usually smaller, and in an alloy it also counts how the atoms share the space.", "Our own script averages the atoms' charges, and gives any maximum of the density on a bond between two like atoms of a non-metal or metalloid to those atoms.", "Electrons between the atoms, as in an electride, count as an atom's unless the density has a maximum there."], "values": {"mean_charges_e": {"Sr": 1.4, "Ag": -0.67, "Zn": -0.16}, "charges_of_unlike_sites_e": {"Ag1": -0.52, "Ag2": -0.74, "Zn1": -0.06, "Zn2": -0.13, "Zn3": -0.25}, "mean_basin_volumes_Å3": {"Sr": 19.8, "Ag": 25.0, "Zn": 19.6}}, "structure": {"cell": {"a": 10.62, "b": 12.822, "c": 6.24}, "sites": [["Sr", "8j", 0.2329, 0.3728, 0], ["Ag", "4a", 0, 0, 0.25], ["Ag", "8j", 0.1071, 0.639, 0], ["Zn", "4b", 0.5, 0, 0.25], ["Zn", "8g", 0, 0.2172, 0.25], ["Zn", "8j", 0.1471, 0.1181, 0]], "relaxed_in": "r²SCAN", "starting_structure": "a calculated one from the Alexandria database"}, "ground_state": {"method": "r²SCAN", "program": "our DFT code", "energy_above_hull_meV_per_atom": 42, "magnetic_order": "none"}, "run_times": {"this_property": ["Our DFT code, r²SCAN single point with Bader charges (20 atoms, 256 k-points): 30 s on 16 vCPUs (Intel Xeon)."]}}